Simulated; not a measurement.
{"formula": "Ti6PdPt", "space_group": "Pm-3", "property": "a calculation that gave no result", "of": {"calculation": "magnetocrystalline anisotropy", "settings": {"functional": "r2SCAN", "self-consistent": false}}, "method": {"name": "magnetocrystalline anisotropy, for the crystal as relaxed in r²SCAN", "program": "dft"}, "caution": "The crystal's structure or ground state is in some doubt; see the notes after the results.", "structure": {"cell": {"a": 5.044}, "sites": [["Ti", "6f", 0.2507, 0, 0.5], ["Pd", "1a", 0, 0, 0], ["Pt", "1b", 0.5, 0.5, 0.5]], "relaxed_in": "r²SCAN", "starting_structure": "a calculated one from the Open Quantum Materials Database"}, "ground_state": {"method": "r²SCAN", "program": "dft", "energy_above_hull_meV_per_atom": 2, "magnetic_order": "ferrimagnetic", "kind_of_order_is_decided_in_this_method": false}, "notes_on_the_results": {"notes": ["The anisotropy is not settled, since the spins' response to spin–orbit coupling could not be solved.", "The remaining notes are on the crystal's structure and ground state.", "The magnetic order is undecided, since the lowest states are too close to rank with confidence. DFT often gives a metal weak moments that the real one lacks, so this one's may not be real."]}, "run_times": {"this_calculation": ["r²SCAN single point with force-theorem magnetic anisotropy, stopped by an error (8 atoms, 288 k-points, spin-polarised): 28 s on 16 vCPUs (AMD EPYC)."]}}